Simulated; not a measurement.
{"film": "amorphous In–Ga–Zn oxide (In:Ga:Zn = 2:3:1)", "defect": "one H in an oxygen vacancy", "method": "Plane-wave PAW DFT in VASP 6.6.1, with the potentials In_d, Ga_d_GW, Zn, O and H, at 450 eV, in a periodic amorphous cell of about 72 metal atoms, made self-consistent at the one k-point (¼, ¼, ¼). Each run begins with a rough one in PBEsol, which in a charged cell gives a BRMIX warning, as it starts from neutral atoms. Every run is a single point at a structure that r²SCAN relaxed in our DFT code, in a cell that a learned potential had quenched. A defect's structure is a minimum from a search about one site. It needn't be the lowest there, nor its charge the stable one. The cell has one defect for about 100 O, and a uniform background cancels any charge. Its O are matched to the perfect film's by the least movement, which also names any vacant site, and a distance from the defect is from the nearest of that site and its H. r²SCAN and LAK are meta-GGAs, and HSE06 is a screened hybrid. A shift is a core electron's binding energy, as XPS sees it, less its element's mean in the perfect cell. An initial-state shift has no hole, and is that of the depth of r²SCAN's 1s level, for the metals too. A shift with the hole comes from the cost in total energy of taking an electron from one atom's O 1s, In 3d, Ga 2p or Zn 2p shell and out of the cell, while the valence electrons relax, without spin, and the atoms and the other core electrons are held. That cost less the 1s level's depth is set against its mean over eight O, or two atoms of that metal, drawn at random from the perfect cell, and the difference is added to the initial-state shift. A defect's cell is aligned with the perfect one on the levels of the half of the atoms that lie furthest from the defect. The atoms described are any hydroxyl's O, the nearest metal to any H on metal and, where electrons are trapped, the nearby metal or pair of metals whose spheres gain most s electrons in r²SCAN. Beside an H, those must also match the metals that hold the electrons in our DFT code. If that leaves no O or no metal, the most changed one is added, which is that within 4 Å whose 1s level the defect moves most, up or down. In, Ga and Zn count as bonded to O within 2.65, 2.35 and 2.5 Å, and to H within 2.45, 2.2 and 2.25, and H to O within 1.3.", "film's_making": "The film is modelled by 8 cubic, periodic and stoichiometric cells of 174 atoms, with no surface and no hydrogen of their own. A learned potential cooled each from a melt, at 10 K/ps from 1,900 to 700 K, at no pressure. r²SCAN relaxed the cells to zero pressure, though a cube keeps a shear stress of about 1 GPa, and aged them: it put a vacancy (neutral, and +2) or a proton at each O, or a hydride beside each metal atom, relaxed, undid that and relaxed again, and kept any form that was over 0.04 eV lower with no O–O or metal–metal bond. A wider search can still find lower ones. A sputtered or ALD film isn't made so, and its structure may differ.", "known_errors": "An initial-state shift can have the wrong sign beside a defect: in our first 450 or so defects, r²SCAN's hole added 0.4 to 1.0 eV at a hydroxyl, and took 0.3 to 1.0 eV from a metal with trapped electrons, 0.2 ± 0.1 from a hydride's metal and 0.1 ± 0.2 from an O beside a vacancy. Beside a charged defect that was alone, with no free carriers, the shifts would be roughly 0.2 eV higher for each positive charge and lower for each negative one, which can be 100% of them, and that isn't added. The few drawn atoms leave the zero of the shifts with a hole unsure by about 0.04 eV, or 8% of a shift of 0.5 eV. In five defects' cells, a cutoff of 600 eV or four k-points moved r²SCAN's shifts by at most 0.01 eV, or 2% of their mean size. Between gases, such shifts were within about 5% of those of PySCF with all electrons, though each metal had only two or three gases. No larger cell was tried, and no second code has repeated a film.", "lab_check": "Against hydroxyls' measured O 1s shifts in eight crystalline hydroxides and oxyhydroxides, r²SCAN's were 14% (0.16 eV) off on average, mostly too small, which passes our bar of 25%. LAK's and HSE06's were 12% off. In amorphous InGaZnO₄, ZnGa₂O₄ and ZnAl₂O₄, seven separations of O 1s from a metal's line, less the same in that metal's own oxide, were 92% (0.23 eV) off in r²SCAN, which misses that bar, though the sources themselves scatter by 0.1 to 0.3 eV. The shifts of metal–metal bonds in GaSe and InSe had the right sign and were 33% too small, but are too few for a test. No shift at a vacancy or a hydride was checked.", "series": "XPS shifts: single H atoms in oxygen vacancies in amorphous In–Ga–Zn oxide (In:Ga:Zn = 2:3:1)", "cell": {"name": "cell 4, site 146", "atoms_with_no_defect": "In24 Ga36 Zn12 O102", "side_Å": 13.04, "film's_density_g/cm³": 5.81}, "charge": "−1", "hydrogen_is": "H on metal", "metals_about_the_vacant_site_in_the_perfect_film": "In2Ga2", "atoms_within_4_Å_of_the_defect_or_described_below,_by_their_numbers_in_this_cell,_xyz_in_Å": "the vacant site: -0.50 -0.70 1.66; H 173: 0.00 0.00 0.00; Ga 59: 1.35 -0.56 0.39; In 17: -0.30 0.25 2.94; In 23: -1.16 -2.49 2.42; Ga 47: -2.59 -0.13 0.87; O 103: -1.98 -0.97 -0.78; O 112: 1.88 -0.76 2.23; O 78: -1.88 1.58 0.31; O 110: -0.43 1.35 -2.14; O 124: -2.54 0.47 2.77; O 142: 2.46 1.04 0.39; O 144: 1.63 -2.31 -0.21; O 87: -3.03 -1.96 1.35; Ga 33: -1.84 0.16 -2.19; Ga 46: -0.83 2.72 -0.84; O 160: 0.51 2.17 2.76; O 134: -0.07 -0.60 4.92; O 172: 2.62 -0.12 -2.08; O 130: 0.60 3.30 0.17; Zn 65: 1.93 -2.28 3.41; O 88: 0.57 -1.72 -2.86; Ga 28: 2.73 1.57 -1.40; O 91: 0.52 -3.66 3.23; O 102: -2.45 -2.29 4.13; Ga 56: 1.97 2.47 1.61; Ga 32: 0.66 -3.12 -1.66; Ga 34: -1.79 -1.12 5.35; O 76: -0.89 -3.76 -0.81; O 143: -1.68 -4.48 1.84", "about_this_form": ["Its H is bonded as at charge +1, and metals nearby trap the two further electrons. Except in Ga-rich films with no In, such forms nearly always lie over their site's form at +1 in HSE06, even with the Fermi level at the conduction edge."], "atoms": [{"line": "O 1s of atom 112", "is": "the most changed O within 4 Å", "neighbours_(and_how_many_O_each_metal_has)": "Ga at 1.92 Å (3 O), Zn at 1.93 Å (4 O), In at 2.17 Å (6 O), In at 2.50 Å (4 O)", "from_the_defect_Å": 2.44, "in_the_perfect_film": "Ga at 1.84 Å (4 O), Zn at 1.89 Å (4 O), In at 2.08 Å (5 O)", "moved_from_there_Å": 0.25, "initial-state_shift_in_r²SCAN_eV": 0.2, "of_which_the_change_from_the_perfect_film_eV": 0.34, "shift_with_the_hole_eV": {"r²SCAN": -0.09, "LAK": -0.13, "HSE06": -0.13}}, {"line": "Ga 2p of atom 59", "is": "the nearest metal to an H on metal", "neighbours": "O at 1.88, 1.92 and 1.95 Å; H at 1.51 Å; nearest metal Ga at 3.05 Å", "from_the_defect_Å": 1.51, "in_the_perfect_film": "O at 1.84, 1.86, 1.86 and 1.87 Å; nearest metal Ga at 3.02 Å", "moved_from_there_Å": 0.46, "initial-state_shift_in_r²SCAN_eV": 0.28, "of_which_the_change_from_the_perfect_film_eV": -0.26, "shift_with_the_hole_eV": {"r²SCAN": 0.14, "LAK": 0.11, "HSE06": 0.07}}, {"line": "In 3d of atom 23", "is": "a metal with a share of the trapped electrons", "neighbours": "O at 2.14, 2.15, 2.19 and 2.23 Å; nearest metal In at 2.92 Å", "from_the_defect_Å": 2.05, "in_the_perfect_film": "O at 2.08, 2.09, 2.10, 2.15 and 2.20 Å; nearest metal Ga at 3.13 Å", "moved_from_there_Å": 0.15, "s_electrons_gained_in_r²SCAN": 0.12, "initial-state_shift_in_r²SCAN_eV": -0.05, "of_which_the_change_from_the_perfect_film_eV": -0.13, "shift_with_the_hole_eV": {"r²SCAN": -0.71, "LAK": -0.75, "HSE06": -0.76}}, {"line": "In 3d of atom 17", "is": "a metal with a share of the trapped electrons", "neighbours": "O at 2.09, 2.16, 2.27 and 2.50 Å; nearest metal In at 2.92 Å", "from_the_defect_Å": 1.61, "in_the_perfect_film": "O at 2.05, 2.09, 2.11, 2.23 and 2.36 Å; nearest metal Ga at 3.10 Å", "moved_from_there_Å": 0.68, "s_electrons_gained_in_r²SCAN": 0.11, "initial-state_shift_in_r²SCAN_eV": 0.36, "of_which_the_change_from_the_perfect_film_eV": 0.08, "shift_with_the_hole_eV": {"r²SCAN": -0.28, "LAK": -0.28, "HSE06": -0.31}}], "other_atoms_within_4_Å": {"columns": "the atom (and its neighbours), its distance from the defect in Å, its initial-state shift in r²SCAN, and the change in that from the perfect film, in eV", "rows": ["Ga 47 (5 O, was 6 O) 2.31 -0.18 0.15", "O 103 (InGa2) 2.34 -0.48 0.05", "O 78 (Ga3) 2.48 -0.84 0.07", "O 110 (Ga3) 2.57 -0.25 -0.12", "O 124 (In2Ga) 2.61 -0.20 -0.01", "O 142 (InGa3, was Ga3) 2.70 0.47 -0.27", "O 144 (Ga3) 2.84 0.49 -0.28", "O 87 (In3Ga) 2.85 -0.26 -0.11", "Ga 33 (4 O) 2.86 -0.07 -0.01", "Ga 46 (5 O) 2.96 -0.22 -0.02", "O 160 (In2Ga) 3.24 -0.01 -0.03", "O 134 (In2Ga) 3.29 0.02 -0.28", "O 172 (InGa2) 3.34 -0.06 0.16", "O 130 (Ga3) 3.36 -0.38 0.00", "Zn 65 (4 O) 3.38 0.03 0.16", "O 88 (InGa2) 3.38 0.04 0.06", "Ga 28 (4 O) 3.44 0.20 -0.04", "O 91 (InGa2Zn) 3.50 0.00 -0.27", "O 102 (In2Ga) 3.53 -0.15 -0.15", "Ga 56 (5 O) 3.55 0.10 0.01", "Ga 32 (4 O) 3.59 0.29 -0.05", "Ga 34 (4 O) 3.93 -0.03 -0.08", "O 76 (InGa2) 3.95 0.07 -0.05", "O 143 (InGa2) 3.96 -0.04 -0.10"]}, "initial-state_shifts_in_r²SCAN_of_the_cell's_101_O": {"mean_change_from_the_perfect_film_of_the_17_within_4_Å_eV": -0.06, "greatest_eV": {"here": 1.02, "at_the_same_sites_in_the_perfect_film": 1.05}, "number_over_+0.8_eV": {"here": 1, "at_the_same_sites_in_the_perfect_film": 1}}, "rough_addition_to_the_shifts_beside_the_defect_if_it_were_alone,_with_no_background_or_free_carriers,_as_a_point_charge_in_the_film's_calculated_static_permittivity_eV": -0.2, "mean_seconds_for_one_hole_on_16_vCPUs,_with_the_last_two_starting_from_r²SCAN's_orbitals": {"the start in PBEsol": 238, "r²SCAN": 359, "LAK": 465, "HSE06": 2632}, "run_times": ["r²SCAN ground state, with core levels and field gradients, in VASP, 2 runs (174 atoms): 665 to 682 s each on 16 vCPUs (Intel Xeon).", "single points with a core hole in r²SCAN, then LAK, then HSE06, in VASP, 4 runs (174 atoms): 2,914 to 4,208 s each on 16 vCPUs (AMD EPYC, Intel Xeon).", "LAK ground state, with core levels and field gradients, in VASP (174 atoms): 668 s on 16 vCPUs (Intel Xeon).", "HSE06 ground state, with core levels and field gradients, in VASP (174 atoms): 3,222 s on 16 vCPUs (AMD EPYC)."]}